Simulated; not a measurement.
{"formula": "NiRhCu2", "space_group": "C2/m", "property": "magnetic ordering temperature, exchange couplings and magnons", "method": {"name": "r²SCAN linear response, with a classical Monte Carlo", "program": "The DFT code and UppASD 6.0.2"}, "notes": ["The spins are turned slightly, with all the electrons free to relax, and the energy is mapped on E = −Σ J e·e over pairs of unit vectors, so a positive J favours parallel spins.", "The Curie–Weiss temperature is much rougher than an ordering temperature, and can have the wrong sign where couplings compete.", "A coupling's neighbours are the number of such pairs that an atom of its first site has, on average."], "caution": "Some of these results are doubtful; see the notes after them.", "values": {"curie_temperature_K": 118, "mean_field_temperature_K": 212, "curie_weiss_temperature_K": 188, "model_keeps_the_order": true, "magnon_bandwidth_meV": 442, "mean_spins_with_what_they_induce_μB": {"Ni": 0.4, "Rh": 0.47}, "chief_couplings": [{"pair": "Ni–Rh", "distance_Å": 2.55, "neighbours": 4, "J_meV": 3.8}, {"pair": "Ni–Ni", "distance_Å": 2.57, "neighbours": 2, "J_meV": 5.3}, {"pair": "Ni–Ni", "distance_Å": 4.41, "neighbours": 2, "J_meV": 2.3}, {"pair": "Ni–Ni", "distance_Å": 5.11, "neighbours": 4, "J_meV": -2.5}, {"pair": "Rh–Rh", "distance_Å": 2.57, "neighbours": 2, "J_meV": 18.1}, {"pair": "Rh–Rh", "distance_Å": 5.11, "neighbours": 4, "J_meV": -1.8}, {"pair": "Rh–Rh", "distance_Å": 5.14, "neighbours": 2, "J_meV": 2.5}, {"pair": "Rh–Rh", "distance_Å": 7.72, "neighbours": 2, "J_meV": 2.3}, {"pair": "Rh–Rh", "distance_Å": 7.72, "neighbours": 8, "J_meV": 0.0}]}, "structure": {"cell": {"a": 8.53, "b": 2.57, "c": 4.415, "beta": 100.8}, "sites": [["Ni", "2a", 0, 0, 0], ["Rh", "2d", 0, 0.5, 0.5], ["Cu", "4i", 0.253, 0, 0.7577]], "relaxed_in": "r²SCAN", "starting_structure": "a calculated one from the Alexandria database"}, "ground_state": {"method": "r²SCAN", "program": "dft", "energy_above_hull_meV_per_atom": 52, "magnetic_order": "ferromagnetic", "kind_of_order_is_decided_in_this_method": false}, "notes_on_the_results": {"notes": ["In this calculation it is a metal.", "All of one atom's couplings add up to: Ni +29.9, Rh +62.6 meV. The model fades them out between 12 and 24 Å, and each sum is of the faded ones, though the chief couplings are given whole.", "In the model this order is stable against every small turn, so no spiral, canting or other order lies lower.", "Moments this small change their size as they turn, which the model leaves out, so the temperatures may be wrong by a factor of two or more. Couplings that oppose this order cancel 41% of those that favour it. The Monte Carlo's figure is sensitive to errors in that share.", "The magnons are from linear spin-wave theory without anisotropy, and the stiffness D of ħω = Dq² is 729 meV Å², the geometric mean of three principal values that run from 360 to 1100. That is an exchange stiffness A of 5.3 pJ/m. But the long waves depend too much on distant couplings for that to be given as a value. The higher magnons would be broadened by the electrons' spin flips. The model holds these small moments at a fixed size, so its magnons may be far off.", "The response is on a k-mesh of 2,000 points, with a smearing of 0.1 eV.", "A metal's distant couplings converge slowly. In our test on 142 metals of up to 16 atoms, by the force theorem, a k-mesh 1.5 times as fine, with the couplings faded out by 36 Å, changed the mean-field temperature by a median 1%. It changed those stiffnesses and magnon speeds that we would give as values by a median 3%, and one in ten by over 14%, and it reversed the order's stability against small turns in 9 of the metals.", "The remaining notes are on the crystal's structure and ground state.", "The magnetic order is undecided, since the lowest states are too close to rank with confidence. DFT often gives a metal weak moments that the real one lacks, so this one's may not be real.", "The ground state leaves out spin–orbit coupling, which is strong on Rh, and can change or remove the moments, and with them the order and any gap."]}, "run_times": {"this_property": ["r²SCAN single point (4 atoms, 324 k-points, spin-polarised, light settings): 17 s on 4 vCPUs (Intel Xeon).", "r²SCAN single point with exchange couplings (4 atoms, 2,000 k-points, spin-polarised): 12 min on 8 vCPUs (Intel Xeon).", "UppASD, classical Heisenberg Monte Carlo temperature scan with the model's ground state and spin waves (2 spins and 2,436 couplings per cell, supercells of some thousands of spins): 8.2 min on 4 vCPUs (AMD EPYC).", "Together these used 2.1 vCPU-hours."]}}